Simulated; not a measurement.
{"pair": "Si–Tl", "atomic_numbers": [14, 81], "series": ["Short-range repulsion between Si and another atom", "Short-range repulsion between Tl and another atom"], "about": "The energy of two neutral atoms as they're pushed together, over that of the separate atoms in the same method. It sets how an ion scatters and slows in plasma etching, sputtering and implantation. Each value is that of the lowest electronic state found with the nuclei at rest. A real collision can be too fast to stay in that state, and can eject electrons, and in a solid the neighbours change the last few eV.", "method": "All-electron calculations in PySCF, spin-unrestricted, with scalar relativity (spin-free X2C), Gaussian nuclei, density fitting and no spin–orbit coupling. The basis is Dyall's uncontracted all-electron triple-zeta one, to which we added even-tempered diffuse functions, and d and f functions in its gaps. It has no counterpoise correction. Of the functionals, r²SCAN is the main one, and only ωB97M-V has a term for dispersion.", "search": "At each distance r²SCAN searched the spins and the numbers of filled σ, π, δ and φ orbitals, in the like double-zeta basis, with real orbitals and the symmetry C2v. It moved one electron at a time, tried the neighbouring distances' configurations and orbitals, and tried opposite spins on the two atoms. The other methods ranked up to twelve of its configurations within 2 eV of its lowest, in that basis. Its own lowest few and each of theirs were then run in the triple-zeta basis, where each method gives its lowest. They all start from r²SCAN's orbitals, so they can miss a state that it puts higher or lacks, as where Hartree–Fock would part the two spins further, or slide into another of the same symmetry. No solution's stability was tested, so one may be a saddle point, and too high. For each free atom, up to eight within 2 eV were run in every method. A d-block atom was also run from every high-spin filling of its s and d orbitals, and of their hybrids. Under about 100 eV, Hartree–Fock then made a like search of its own for the pair, and gives the lower of its two results. MP2 and CCSD(T) weren't run on that search's states.", "correlated_methods": "CCSD(T) is unrestricted MP2 in the triple-zeta basis, plus the difference between CCSD(T) and MP2 in the double-zeta one, without its highest empty orbitals. For the pair it's the lowest over the configurations that are lowest in r²SCAN, ωB97M-V or MP2. A run with an amplitude over 0.6 has broken down, and isn't counted, for the pair or for an atom. CCSD(T) also needs the same Hartree–Fock determinant in both bases. So under 100 eV it isn't given where a jump in the difference between their MP2 correlation energies suggests otherwise, as at about 0.2% of points. MP2 and CCSD(T) correlate the outer 17 of the 95 electrons, and are given only at distances where a gap still lies between those and the rest. In MP2 tests of four heavy pairs that freeze shallow shells, that raised the repulsion by up to 4% at 20 to 110 eV, and by up to 16% at a few eV.", "formulas": "ZBL, Kr–C and Molière aren't calculations of this pair. They're the general screened Coulomb formulas that simulators of sputtering and implantation use, with the last two on Firsov's screening length, as in SDTrimSP's manual (Mutzke et al., report IPP 2019-02).", "numerical_checks": "A sample of 89 pairs was searched again, about twice as widely. Atoms with open d shells are the hardest to search, and there is one such atom in 39 of those pairs, and two in 14. Of the sample's 1845 distances, the second search was over 0.05 eV lower at 5 (at worst by 0.08 eV, for Mg–La at 2.2 Å, or 4% of its energy of 2.11 eV), and the first at 4 (at worst by 0.12 eV, for Br–Zr at 2 Å, or 7.1% of its energy of -1.67 eV). At 24 test geometries of 12 pairs, a much finer grid, exact integrals on the same density, and dropping fewer nearly dependent functions each moved r²SCAN's repulsion by at most 0.004 eV, and at most 0.7%.", "lab_check": "This sort of pair hasn't been checked against measurements, which we have only for pairs of noble gases. Pairs of noble gases missed our check against 26 curves of 14 pairs, which were fitted to the scattering of fast beams between 1954 and 1974, and mostly come from one review (Leonas, Sov. Phys. Usp. 15, 266 (1973)). At the middles of those curves, from 0.4 to 78 eV, r²SCAN's closest approach is off by a mean 5.4% (the mark was 5%, the signed mean is +3.7% and the worst 13%), CCSD(T)'s by 5.4% and the ZBL formula's by 9.7%. In its changes between pairs, of a mean 0.61 Å, r²SCAN is off by 21% (the mark was a third), with the right sign in 219 of the 222 over 0.1 Å.", "doubts": ["All the methods lack spin–orbit coupling, which is strong in Tl. In rough tests of six pairs with W, Pt, Pb or Bi (smeared r²SCAN without spin, in the double-zeta basis), it raised the repulsion by 8 to 48% at 2 to 5 eV, and moved it by up to 5% near 35 eV, and by at most 0.6% over 200 eV. So the last few eV are probably too low, and the free atom's spin needn't be the real one's."], "free_atoms_in_r²SCAN": {"Si": {"spin": 2, "highest_filled_level_eV": -4.9}, "Tl": {"spin": 1, "highest_filled_level_eV": -2.89}}, "energies_eV": [{"distance_Å": 0.25, "r²SCAN": 10551.5, "LDA": 10533.3, "PBE0": 10547.5, "ωB97M-V": 10550.9, "Hartree–Fock": 10561.0, "ZBL": 11287.3, "Kr–C": 10483.0, "Molière": 10638.2}, {"distance_Å": 0.3, "r²SCAN": 6774.3, "LDA": 6758.8, "PBE0": 6771.2, "ωB97M-V": 6774.0, "Hartree–Fock": 6782.3, "ZBL": 7273.4, "Kr–C": 6746.7, "Molière": 7132.7}, {"distance_Å": 0.35, "r²SCAN": 4572.1, "LDA": 4558.4, "PBE0": 4569.4, "ωB97M-V": 4572.1, "Hartree–Fock": 4579.3, "ZBL": 4895.5, "Kr–C": 4525.3, "Molière": 5001.1}, {"distance_Å": 0.4, "r²SCAN": 3192.5, "LDA": 3180.5, "PBE0": 3190.3, "ωB97M-V": 3192.7, "Hartree–Fock": 3199.1, "ZBL": 3409.0, "Kr–C": 3133.6, "Molière": 3616.9}, {"distance_Å": 0.45, "r²SCAN": 2275.9, "LDA": 2265.8, "PBE0": 2274.1, "ωB97M-V": 2276.2, "Hartree–Fock": 2281.3, "ZBL": 2439.4, "Kr–C": 2226.3, "Molière": 2674.2}, {"distance_Å": 0.5, "r²SCAN": 1654.4, "LDA": 1645.8, "PBE0": 1653.0, "ωB97M-V": 1654.6, "Hartree–Fock": 1658.9, "MP2": 1657.4, "CCSD(T)": 1657.7, "ZBL": 1784.9, "Kr–C": 1615.8, "Molière": 2009.7}, {"distance_Å": 0.6, "r²SCAN": 930.9, "LDA": 924.2, "PBE0": 930.0, "ωB97M-V": 931.1, "Hartree–Fock": 935.0, "MP2": 933.4, "CCSD(T)": 933.7, "ZBL": 1006.7, "Kr–C": 895.9, "Molière": 1174.6}, {"distance_Å": 0.7, "r²SCAN": 560.6, "LDA": 555.2, "PBE0": 560.1, "ωB97M-V": 561.0, "Hartree–Fock": 565.1, "MP2": 563.4, "CCSD(T)": 563.6, "ZBL": 598.3, "Kr–C": 523.7, "Molière": 708.6}, {"distance_Å": 0.8, "r²SCAN": 348.1, "LDA": 343.6, "PBE0": 347.9, "ωB97M-V": 348.5, "Hartree–Fock": 352.6, "MP2": 350.4, "CCSD(T)": 350.9, "ZBL": 369.7, "Kr–C": 318.2, "Molière": 436.9}, {"distance_Å": 0.9, "r²SCAN": 217.2, "LDA": 213.6, "PBE0": 217.1, "ωB97M-V": 217.4, "Hartree–Fock": 220.9, "MP2": 218.6, "CCSD(T)": 219.1, "ZBL": 235.5, "Kr–C": 199.0, "Molière": 273.8}, {"distance_Å": 1.0, "r²SCAN": 136.2, "LDA": 133.3, "PBE0": 136.2, "ωB97M-V": 136.4, "Hartree–Fock": 139.2, "MP2": 136.9, "CCSD(T)": 137.4, "ZBL": 153.8, "Kr–C": 127.2, "Molière": 173.8}, {"distance_Å": 1.1, "r²SCAN": 86.83, "LDA": 84.54, "PBE0": 86.94, "ωB97M-V": 87.04, "Hartree–Fock": 89.49, "MP2": 87.22, "CCSD(T)": 87.71, "ZBL": 102.6, "Kr–C": 82.59, "Molière": 111.4}, {"distance_Å": 1.2, "r²SCAN": 56.26, "LDA": 54.34, "PBE0": 56.43, "ωB97M-V": 56.47, "Hartree–Fock": 58.8, "MP2": 56.44, "CCSD(T)": 56.95, "ZBL": 69.76, "Kr–C": 54.31, "Molière": 72.0}, {"distance_Å": 1.3, "r²SCAN": 36.78, "LDA": 35.11, "PBE0": 36.99, "ωB97M-V": 37.0, "Hartree–Fock": 39.3, "MP2": 36.86, "CCSD(T)": 37.38, "ZBL": 48.26, "Kr–C": 36.07, "Molière": 46.87}, {"distance_Å": 1.4, "r²SCAN": 24.03, "LDA": 22.54, "PBE0": 24.26, "ωB97M-V": 24.26, "Hartree–Fock": 26.55, "MP2": 24.07, "CCSD(T)": 24.58, "ZBL": 33.92, "Kr–C": 24.14, "Molière": 30.69}, {"distance_Å": 1.5, "r²SCAN": 15.51, "LDA": 14.16, "PBE0": 15.74, "ωB97M-V": 15.75, "Hartree–Fock": 18.01, "MP2": 15.54, "CCSD(T)": 16.03, "ZBL": 24.19, "Kr–C": 16.26, "Molière": 20.2}, {"distance_Å": 1.6, "r²SCAN": 9.741, "LDA": 8.511, "PBE0": 9.972, "ωB97M-V": 10.0, "Hartree–Fock": 12.21, "MP2": 9.803, "CCSD(T)": 10.23, "ZBL": 17.48, "Kr–C": 11.01, "Molière": 13.35}, {"distance_Å": 1.8, "r²SCAN": 3.186, "LDA": 2.146, "PBE0": 3.395, "ωB97M-V": 3.471, "Hartree–Fock": 5.444, "MP2": 3.346, "CCSD(T)": 3.594, "ZBL": 9.454, "Kr–C": 5.115, "Molière": 5.902}, {"distance_Å": 2.0, "r²SCAN": 0.196, "LDA": -0.622, "PBE0": 0.36, "ωB97M-V": 0.543, "Hartree–Fock": 1.683, "MP2": 0.364, "CCSD(T)": 0.618, "ZBL": 5.319, "Kr–C": 2.407, "Molière": 2.641}, {"distance_Å": 2.2, "r²SCAN": -1.45, "LDA": -2.009, "PBE0": -1.317, "ωB97M-V": -1.1, "Hartree–Fock": -0.139, "MP2": -1.263, "CCSD(T)": -1.088, "ZBL": 3.087, "Kr–C": 1.145, "Molière": 1.194}, {"distance_Å": 2.4, "r²SCAN": -2.138, "LDA": -2.626, "PBE0": -2.027, "ωB97M-V": -1.788, "Hartree–Fock": -0.981, "MP2": -1.954, "CCSD(T)": -1.82, "ZBL": 1.836, "Kr–C": 0.549, "Molière": 0.544}], "closest_approach": {"about": "The turning point of a head-on collision with that energy in the centre-of-mass frame, by interpolating each method's energies.", "values": [{"energy_eV": 1, "distance_Å": {"r²SCAN": 1.932, "LDA": 1.866, "PBE0": 1.946, "ωB97M-V": 1.959, "Hartree–Fock": 2.059, "MP2": 1.945, "CCSD(T)": 1.967, "ZBL": 2.643, "Kr–C": 2.237, "Molière": 2.245}, "formulas'_errors_in_%_of_r²SCAN's_distance": {"ZBL": 36.8, "Kr–C": 15.8, "Molière": 16.2}, "of_the_methods_but_Hartree–Fock": {"spread_in_%_of_r²SCAN's_distance": 5.2, "against_ZBL": "all stop the atoms closer together"}}, {"energy_eV": 3, "distance_Å": {"r²SCAN": 1.809, "LDA": 1.761, "PBE0": 1.819, "ωB97M-V": 1.824, "Hartree–Fock": 1.914, "MP2": 1.817, "CCSD(T)": 1.83, "ZBL": 2.211, "Kr–C": 1.941, "Molière": 1.968}, "formulas'_errors_in_%_of_r²SCAN's_distance": {"ZBL": 22.2, "Kr–C": 7.3, "Molière": 8.8}, "of_the_methods_but_Hartree–Fock": {"spread_in_%_of_r²SCAN's_distance": 3.8, "against_ZBL": "all stop the atoms closer together"}}, {"energy_eV": 10, "distance_Å": {"r²SCAN": 1.595, "LDA": 1.569, "PBE0": 1.599, "ωB97M-V": 1.6, "Hartree–Fock": 1.652, "MP2": 1.596, "CCSD(T)": 1.605, "ZBL": 1.781, "Kr–C": 1.625, "Molière": 1.67}, "formulas'_errors_in_%_of_r²SCAN's_distance": {"ZBL": 11.7, "Kr–C": 1.9, "Molière": 4.8}, "of_the_methods_but_Hartree–Fock": {"spread_in_%_of_r²SCAN's_distance": 2.2, "against_ZBL": "all stop the atoms closer together"}}, {"energy_eV": 30, "distance_Å": {"r²SCAN": 1.348, "LDA": 1.336, "PBE0": 1.35, "ωB97M-V": 1.35, "Hartree–Fock": 1.369, "MP2": 1.348, "CCSD(T)": 1.353, "ZBL": 1.436, "Kr–C": 1.346, "Molière": 1.405}, "formulas'_errors_in_%_of_r²SCAN's_distance": {"ZBL": 6.5, "Kr–C": -0.2, "Molière": 4.3}, "of_the_methods_but_Hartree–Fock": {"spread_in_%_of_r²SCAN's_distance": 1.2, "against_ZBL": "all stop the atoms closer together"}}, {"energy_eV": 100, "distance_Å": {"r²SCAN": 1.068, "LDA": 1.063, "PBE0": 1.068, "ωB97M-V": 1.069, "Hartree–Fock": 1.074, "MP2": 1.069, "CCSD(T)": 1.07, "ZBL": 1.106, "Kr–C": 1.055, "Molière": 1.125}, "formulas'_errors_in_%_of_r²SCAN's_distance": {"ZBL": 3.6, "Kr–C": -1.2, "Molière": 5.3}, "of_the_methods_but_Hartree–Fock": {"spread_in_%_of_r²SCAN's_distance": 0.7, "against_ZBL": "all stop the atoms closer together"}}, {"energy_eV": 300, "distance_Å": {"r²SCAN": 0.831, "LDA": 0.828, "PBE0": 0.831, "ωB97M-V": 0.832, "Hartree–Fock": 0.834, "MP2": 0.833, "CCSD(T)": 0.833, "ZBL": 0.846, "Kr–C": 0.812, "Molière": 0.88}, "formulas'_errors_in_%_of_r²SCAN's_distance": {"ZBL": 1.7, "Kr–C": -2.3, "Molière": 5.9}, "of_the_methods_but_Hartree–Fock": {"spread_in_%_of_r²SCAN's_distance": 0.6, "against_ZBL": "all stop the atoms closer together"}}, {"energy_eV": 1000, "distance_Å": {"r²SCAN": 0.587, "LDA": 0.586, "PBE0": 0.587, "ωB97M-V": 0.587, "Hartree–Fock": 0.588, "MP2": 0.587, "CCSD(T)": 0.587, "ZBL": 0.601, "Kr–C": 0.581, "Molière": 0.631}, "formulas'_errors_in_%_of_r²SCAN's_distance": {"ZBL": 2.5, "Kr–C": -1.1, "Molière": 7.6}, "of_the_methods_but_Hartree–Fock": {"spread_in_%_of_r²SCAN's_distance": 0.3, "against_ZBL": "all stop the atoms closer together"}}, {"energy_eV": 3000, "distance_Å": {"r²SCAN": 0.409, "LDA": 0.4084, "PBE0": 0.4089, "ωB97M-V": 0.409, "Hartree–Fock": 0.4093, "ZBL": 0.4187, "Kr–C": 0.4062, "Molière": 0.4306}, "formulas'_errors_in_%_of_r²SCAN's_distance": {"ZBL": 2.4, "Kr–C": -0.7, "Molière": 5.3}, "of_the_methods_but_Hartree–Fock": {"spread_in_%_of_r²SCAN's_distance": 0.1, "against_ZBL": "all stop the atoms closer together"}}]}, "momentum_transfer_cross_section": {"about": "The classical scattering integral of 1 − cos θ over the impact area, at that energy in the centre-of-mass frame, by our own quadrature. A calculated curve counts only where it's positive, so the pair's attraction is left out. The nuclear stopping is the energy that the moving atom loses to one at rest, integrated over the impact area, and so is that area times half its loss in a head-on collision. It's for the elements' mean masses, and leaves out electronic stopping.", "values": [{"energy_eV": 100, "area_Å²": {"r²SCAN": 4.17, "LDA": 4.13, "PBE0": 4.17, "ωB97M-V": 4.17, "Hartree–Fock": 4.23, "MP2": 4.17, "CCSD(T)": 4.19, "ZBL": 4.5, "Kr–C": 4.07, "Molière": 4.55}, "formulas'_errors_in_%_of_r²SCAN's_area": {"ZBL": 8.0, "Kr–C": -2.5, "Molière": 9.2}, "nuclear_stopping": {"Si on Tl": {"energy_in_the_laboratory_eV": 114, "eV_Å²": {"r²SCAN": 101.0, "ZBL": 109.0}}, "Tl on Si": {"energy_in_the_laboratory_eV": 828, "eV_Å²": {"r²SCAN": 733.0, "ZBL": 792.0}}}}, {"energy_eV": 300, "area_Å²": {"r²SCAN": 2.59, "LDA": 2.58, "PBE0": 2.59, "ωB97M-V": 2.59, "Hartree–Fock": 2.61, "MP2": 2.6, "CCSD(T)": 2.6, "ZBL": 2.7, "Kr–C": 2.49, "Molière": 2.89}, "formulas'_errors_in_%_of_r²SCAN's_area": {"ZBL": 4.1, "Kr–C": -4.1, "Molière": 11.3}, "nuclear_stopping": {"Si on Tl": {"energy_in_the_laboratory_eV": 341, "eV_Å²": {"r²SCAN": 188.0, "ZBL": 196.0}}, "Tl on Si": {"energy_in_the_laboratory_eV": 2483, "eV_Å²": {"r²SCAN": 1370.0, "ZBL": 1420.0}}}}, {"energy_eV": 1000, "area_Å²": {"r²SCAN": 1.37, "LDA": 1.36, "PBE0": 1.37, "ωB97M-V": 1.37, "Hartree–Fock": 1.38, "MP2": 1.38, "CCSD(T)": 1.38, "ZBL": 1.42, "Kr–C": 1.32, "Molière": 1.57}, "formulas'_errors_in_%_of_r²SCAN's_area": {"ZBL": 3.6, "Kr–C": -3.6, "Molière": 14.4}, "nuclear_stopping": {"Si on Tl": {"energy_in_the_laboratory_eV": 1137, "eV_Å²": {"r²SCAN": 331.0, "ZBL": 343.0}}, "Tl on Si": {"energy_in_the_laboratory_eV": 8277, "eV_Å²": {"r²SCAN": 2410.0, "ZBL": 2500.0}}}}, {"energy_eV": 3000, "area_Å²": {"r²SCAN": 0.688, "LDA": 0.686, "PBE0": 0.688, "ωB97M-V": 0.688, "Hartree–Fock": 0.689, "ZBL": 0.721, "Kr–C": 0.676, "Molière": 0.784}, "formulas'_errors_in_%_of_r²SCAN's_area": {"ZBL": 4.7, "Kr–C": -1.7, "Molière": 13.9}, "nuclear_stopping": {"Si on Tl": {"energy_in_the_laboratory_eV": 3412, "eV_Å²": {"r²SCAN": 499.0, "ZBL": 522.0}}, "Tl on Si": {"energy_in_the_laboratory_eV": 24832, "eV_Å²": {"r²SCAN": 3630.0, "ZBL": 3800.0}}}}]}, "electronic_states": {"about": "In r²SCAN. The screening is the energy as a share of the bare nuclei's repulsion. The spin is the excess of electrons with one spin over those with the other, or 2S. Where S² is well over S(S + 1), the determinant mixes several spin states, and its spin needn't be the true ground state's. Other methods' spins are given where their lowest configuration's differs. A dipole is positive if the second atom's end is. The next configuration's energy is over the lowest's, and is given only where one that was run lies within 1 eV. It has to differ in its numbers of σ, π, δ or φ electrons, or of doubly filled orbitals.", "values": [{"distance_Å": 0.25, "screening": 0.162, "electrons": "35 σ, 40 π, 16 δ, 4 φ", "spin": 1, "S²": 0.76, "highest_filled_level_eV": -3.7, "dipole_D": 0.23, "starts_tried": 7}, {"distance_Å": 0.3, "screening": 0.124, "electrons": "35 σ, 40 π, 16 δ, 4 φ", "spin": 1, "S²": 0.75, "highest_filled_level_eV": -3.48, "dipole_D": 1.23, "starts_tried": 8}, {"distance_Å": 0.35, "screening": 0.098, "electrons": "35 σ, 40 π, 16 δ, 4 φ", "spin": 1, "S²": 0.75, "highest_filled_level_eV": -2.78, "dipole_D": 2.72, "starts_tried": 8}, {"distance_Å": 0.4, "screening": 0.0782, "electrons": "35 σ, 40 π, 16 δ, 4 φ", "spin": 1, "S²": 0.75, "highest_filled_level_eV": -2.35, "dipole_D": 3.59, "starts_tried": 8}, {"distance_Å": 0.45, "screening": 0.0627, "electrons": "35 σ, 40 π, 16 δ, 4 φ", "spin": 1, "S²": 0.75, "highest_filled_level_eV": -2.14, "dipole_D": 3.73, "next_configuration_eV": 0.76, "starts_tried": 8}, {"distance_Å": 0.5, "screening": 0.0507, "electrons": "35 σ, 40 π, 16 δ, 4 φ", "spin": 1, "S²": 0.75, "highest_filled_level_eV": -2.09, "dipole_D": 2.53, "next_configuration_eV": 0.41, "starts_tried": 8}, {"distance_Å": 0.6, "screening": 0.0342, "electrons": "35 σ, 40 π, 16 δ, 4 φ", "spin": 1, "S²": 0.75, "highest_filled_level_eV": -2.19, "dipole_D": -0.77, "next_configuration_eV": 0.69, "starts_tried": 6}, {"distance_Å": 0.7, "screening": 0.024, "electrons": "35 σ, 40 π, 16 δ, 4 φ", "spin": 1, "S²": 0.76, "highest_filled_level_eV": -3.41, "dipole_D": 0.04, "starts_tried": 7}, {"distance_Å": 0.8, "screening": 0.0171, "electrons": "35 σ, 40 π, 16 δ, 4 φ", "spin": 1, "S²": 0.75, "highest_filled_level_eV": -7.49, "dipole_D": 1.86, "starts_tried": 7}, {"distance_Å": 0.9, "screening": 0.012, "electrons": "35 σ, 40 π, 16 δ, 4 φ", "spin": 1, "S²": 0.76, "highest_filled_level_eV": -6.46, "dipole_D": 1.17, "next_configuration_eV": 0.14, "starts_tried": 6}, {"distance_Å": 1.0, "screening": 0.00834, "electrons": "36 σ, 39 π, 16 δ, 4 φ", "spin": 1, "S²": 0.76, "highest_filled_level_eV": -6.11, "dipole_D": -0.11, "next_configuration_eV": 0.85, "starts_tried": 6}, {"distance_Å": 1.1, "screening": 0.00585, "electrons": "36 σ, 39 π, 16 δ, 4 φ", "spin": 1, "S²": 0.76, "highest_filled_level_eV": -5.75, "dipole_D": 0.22, "starts_tried": 6}, {"distance_Å": 1.2, "screening": 0.00413, "electrons": "36 σ, 39 π, 16 δ, 4 φ", "spin": 1, "S²": 0.76, "highest_filled_level_eV": -5.53, "dipole_D": 0.43, "starts_tried": 8}, {"distance_Å": 1.3, "screening": 0.00293, "electrons": "36 σ, 39 π, 16 δ, 4 φ", "spin": 1, "S²": 0.76, "highest_filled_level_eV": -5.37, "dipole_D": 0.61, "starts_tried": 9}, {"distance_Å": 1.4, "screening": 0.00206, "electrons": "36 σ, 39 π, 16 δ, 4 φ", "spin": 1, "S²": 0.76, "highest_filled_level_eV": -5.24, "dipole_D": 0.78, "starts_tried": 10}, {"distance_Å": 1.5, "screening": 0.00142, "electrons": "36 σ, 39 π, 16 δ, 4 φ", "spin": 1, "S²": 0.76, "highest_filled_level_eV": -5.13, "dipole_D": 0.95, "starts_tried": 10}, {"distance_Å": 1.6, "screening": 0.000954, "electrons": "36 σ, 39 π, 16 δ, 4 φ", "spin": 1, "S²": 0.76, "highest_filled_level_eV": -5.01, "dipole_D": 1.11, "starts_tried": 10}, {"distance_Å": 1.8, "screening": 0.000351, "electrons": "36 σ, 39 π, 16 δ, 4 φ", "spin": 1, "S²": 0.76, "highest_filled_level_eV": -4.78, "dipole_D": 1.4, "spin_in_other_methods": {"Hartree–Fock": 3}, "next_configuration_eV": 0.56, "starts_tried": 12}, {"distance_Å": 2.0, "screening": 2.4e-05, "electrons": "37 σ, 38 π, 16 δ, 4 φ", "spin": 3, "S²": 3.76, "highest_filled_level_eV": -4.48, "dipole_D": 0.82, "spin_in_other_methods": {"LDA": 1, "MP2": 1}, "next_configuration_eV": 0.09, "starts_tried": 14}, {"distance_Å": 2.2, "screening": -0.000195, "electrons": "37 σ, 38 π, 16 δ, 4 φ", "spin": 3, "S²": 3.76, "highest_filled_level_eV": -4.7, "dipole_D": 1.17, "next_configuration_eV": 0.6, "starts_tried": 14}, {"distance_Å": 2.4, "screening": -0.000314, "electrons": "37 σ, 38 π, 16 δ, 4 φ", "spin": 3, "S²": 3.75, "highest_filled_level_eV": -4.83, "dipole_D": 1.63, "starts_tried": 14}]}, "convergence_with_the_basis": [{"distance_Å": 0.4, "r²SCAN_eV": {"double_zeta": 3222.5, "triple_zeta": 3192.5, "quadruple_zeta": 3188.9}, "triple_over_quadruple_in_%": 0.1}, {"distance_Å": 0.8, "r²SCAN_eV": {"double_zeta": 352.5, "triple_zeta": 348.1, "quadruple_zeta": 347.4}, "triple_over_quadruple_in_%": 0.2}, {"distance_Å": 1.4, "r²SCAN_eV": {"double_zeta": 24.66, "triple_zeta": 24.03, "quadruple_zeta": 23.94}, "triple_over_quadruple_in_%": 0.4}, {"distance_Å": 1.8, "r²SCAN_eV": {"double_zeta": 3.408, "triple_zeta": 3.186, "quadruple_zeta": 3.149}, "triple_over_quadruple_in_%": 1.2}], "against_VASP": {"about": "How close VASP's PAW files can come. These are other runs than those above: r²SCAN without spin and with Fermi smearing of 0.3 eV, for the pair and its atoms, so that both codes treat spin and occupations alike. The values are free energies. VASP had its PBE-made files, a cubic box of 11 Å and the stated cutoff. Its error is against PySCF with all electrons, and includes those of its frozen cores, its overlapping spheres, its cutoff and its box, and that of PySCF's basis. The box's reached 3.5% in tests with Cs, at 3 eV. VASP's error is given as a percentage only where the all-electron repulsion is over 3 eV. A null is a run that didn't converge or finish, as VASP's may not where its spheres overlap far.", "values": [{"distance_Å": 0.9, "all_electrons_eV": 217.0, "VASP_eV": {"Si and Tl at 400 eV": 72.7, "Si and Tl_d at 400 eV": 123.1, "Si_sv_GW and Tl_sv_GW at 900 eV": 256.8}, "error_in_%": {"Si and Tl at 400 eV": -66.5, "Si and Tl_d at 400 eV": -43.3, "Si_sv_GW and Tl_sv_GW at 900 eV": 18.4}}, {"distance_Å": 1.0, "all_electrons_eV": 136.0, "VASP_eV": {"Si and Tl at 400 eV": 56.86, "Si and Tl_d at 400 eV": 89.8, "Si_sv_GW and Tl_sv_GW at 900 eV": 154.6}, "error_in_%": {"Si and Tl at 400 eV": -58.2, "Si and Tl_d at 400 eV": -34.0, "Si_sv_GW and Tl_sv_GW at 900 eV": 13.6}}, {"distance_Å": 1.1, "all_electrons_eV": 86.69, "VASP_eV": {"Si and Tl at 400 eV": 44.38, "Si and Tl_d at 400 eV": 65.84, "Si_sv_GW and Tl_sv_GW at 900 eV": 94.83}, "error_in_%": {"Si and Tl at 400 eV": -48.8, "Si and Tl_d at 400 eV": -24.0, "Si_sv_GW and Tl_sv_GW at 900 eV": 9.4}}, {"distance_Å": 1.2, "all_electrons_eV": 56.11, "VASP_eV": {"Si and Tl at 400 eV": 34.48, "Si and Tl_d at 400 eV": 47.78, "Si_sv_GW and Tl_sv_GW at 900 eV": 59.39}, "error_in_%": {"Si and Tl at 400 eV": -38.5, "Si and Tl_d at 400 eV": -14.8, "Si_sv_GW and Tl_sv_GW at 900 eV": 5.8}}, {"distance_Å": 1.3, "all_electrons_eV": 36.63, "VASP_eV": {"Si and Tl at 400 eV": 26.41, "Si and Tl_d at 400 eV": 33.83, "Si_sv_GW and Tl_sv_GW at 900 eV": 37.83}, "error_in_%": {"Si and Tl at 400 eV": -27.9, "Si and Tl_d at 400 eV": -7.6, "Si_sv_GW and Tl_sv_GW at 900 eV": 3.3}}, {"distance_Å": 1.4, "all_electrons_eV": 23.88, "VASP_eV": {"Si and Tl at 400 eV": 19.68, "Si and Tl_d at 400 eV": 23.17, "Si_sv_GW and Tl_sv_GW at 900 eV": 24.36}, "error_in_%": {"Si and Tl at 400 eV": -17.6, "Si and Tl_d at 400 eV": -3.0, "Si_sv_GW and Tl_sv_GW at 900 eV": 2.0}}, {"distance_Å": 1.5, "all_electrons_eV": 15.36, "VASP_eV": {"Si and Tl at 400 eV": 14.1, "Si and Tl_d at 400 eV": 15.29, "Si_sv_GW and Tl_sv_GW at 900 eV": 15.62}, "error_in_%": {"Si and Tl at 400 eV": -8.2, "Si and Tl_d at 400 eV": -0.4, "Si_sv_GW and Tl_sv_GW at 900 eV": 1.7}}, {"distance_Å": 1.6, "all_electrons_eV": 9.596, "VASP_eV": {"Si and Tl at 400 eV": 9.629, "Si and Tl_d at 400 eV": 9.671, "Si_sv_GW and Tl_sv_GW at 900 eV": 9.749}, "error_in_%": {"Si and Tl at 400 eV": 0.4, "Si and Tl_d at 400 eV": 0.8, "Si_sv_GW and Tl_sv_GW at 900 eV": 1.6}}, {"distance_Å": 1.8, "all_electrons_eV": 3.043, "VASP_eV": {"Si and Tl at 400 eV": 3.701, "Si and Tl_d at 400 eV": 3.086, "Si_sv_GW and Tl_sv_GW at 900 eV": 3.082}, "error_in_%": {"Si and Tl at 400 eV": 21.6, "Si and Tl_d at 400 eV": 1.4, "Si_sv_GW and Tl_sv_GW at 900 eV": 1.3}}, {"distance_Å": 2.0, "all_electrons_eV": 0.079, "VASP_eV": {"Si and Tl at 400 eV": 0.642, "Si and Tl_d at 400 eV": 0.087, "Si_sv_GW and Tl_sv_GW at 900 eV": 0.09}}, {"distance_Å": 2.2, "all_electrons_eV": -1.226, "VASP_eV": {"Si and Tl at 400 eV": -0.862, "Si and Tl_d at 400 eV": -1.228, "Si_sv_GW and Tl_sv_GW at 900 eV": -1.224}}]}, "run_times": ["a free atom's levels in PySCF, in r²SCAN and then Hartree–Fock, to choose its frozen core, 2 runs (1 atoms): 2 to 9 s each on 16 vCPUs (AMD EPYC).", "all-electron runs of a free atom in PySCF: a search of its configurations in r²SCAN, and then LDA, PBE0, ωB97M-V, Hartree–Fock, MP2 and CCSD(T), 2 runs (1 atoms): 9 to 54 s each on 16 vCPUs (AMD EPYC).", "all-electron runs of the pair at each distance in PySCF: a search of its configurations in r²SCAN, and then LDA, PBE0, ωB97M-V, Hartree–Fock, MP2 and CCSD(T) (2 atoms): 1,991 s on 32 vCPUs (Intel Xeon).", "a search of the pair's configurations, in all-electron Hartree–Fock in PySCF (2 atoms): 2,688 s on 16 vCPUs (Intel Xeon).", "all-electron r²SCAN single points without spin in PySCF, of the pair and its atoms (2 atoms): 114 s on 16 vCPUs (AMD EPYC)."]}